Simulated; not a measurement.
{"formula": "ThFe4P12", "space_group": "Im-3", "property": "Bader charges", "method": {"name": "r²SCAN, with Bader's analysis of the density", "program": "our DFT code", "known_error": "In our tests on over 100 crystals, our DFT code's and VASP's mean charges of an element differed by 0.01 e in the median, and by about 0.3 e at most, in perchlorates, where our DFT code's match a calculation with all the electrons."}, "notes": ["A Bader charge is not an oxidation state: in a salt it's usually smaller, and in an alloy it also counts how the atoms share the space.", "Our own script averages the atoms' charges, and gives any maximum of the density on a bond between two like atoms of a non-metal or metalloid to those atoms.", "The values leave out spin–orbit coupling."], "structure": {"cell": {"a": 7.781}, "sites": [["Th", "2a", 0, 0, 0], ["Fe", "8c", 0.25, 0.25, 0.25], ["P", "24g", 0, 0.1517, 0.3516]], "relaxed_in": "r²SCAN", "starting_structure": "a measured one from the Crystallography Open Database"}, "values": {"mean_charges_e": {"Th": 1.99, "Fe": 0.26, "P": -0.25}, "mean_basin_volumes_Å3": {"Th": 18.5, "Fe": 9.9, "P": 14.8}}, "ground_state": {"method": "r²SCAN", "program": "our DFT code", "energy_above_hull_meV_per_atom": 0, "magnetic_order": "none"}, "notes_on_the_results": {"notes": ["The remaining notes are on the crystal's structure and ground state.", "At its size, the gap in r²SCAN is typically 20 to 40% too narrow, by our tests, and can be under half the real one."]}, "run_times": {"this_property": ["Our DFT code, r²SCAN single point with Bader charges (17 atoms, 6×6×6 k-mesh): 38 s on 4 vCPUs (AMD EPYC)."]}}